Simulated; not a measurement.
{"formula": "Sr4BiO7", "space_group": "P2_1", "property": "piezoelectric response", "method": {"name": "r²SCAN, from the Berry phases and stresses of strained cells, the Born charges and the vibrations at Γ, at 0 K, with those charges from Berry phases, and with the electronic permittivity in HSE06, in its magnetic order", "program": "dft", "known_error": "In our tests of r²SCAN on three crystals like wurtzite, d₃₃ was 2 to 20% from the measured one, and a soft crystal's coefficients, or those whose electrons' and atoms' parts largely cancel, can be much further off; none of those tests was on a magnet."}, "notes": ["Perturbation theory here doesn't take r²SCAN with spin, so the electronic permittivity, on which k² and g rest in part, is HSE06's. In our tests HSE06's electronic permittivity was 5% below the measured one in MnO, and 7 to 25% below PBEsol+U's in four oxides.", "The coefficients are the independent ones of one domain, in Voigt's notation, with x along a and y in the plane of a and b. e is for a held strain, and d for a free crystal.", "The values leave out spin–orbit coupling.", "The remaining notes are on the crystal's structure and ground state.", "Where the moments lie on non-metals, the gap in r²SCAN can be far narrower than a hybrid functional's.", "r²SCAN can choose the wrong magnetic order, or give one to a crystal that really has none."], "caution": "The crystal's structure or ground state is in some doubt; see the notes after the results.", "structure": {"cell": {"a": 7.071, "b": 6.047, "c": 9.21, "beta": 99.97}, "sites": [["Sr", "2a", -0.0003, 0, 0.3805], ["Sr", "2a", 0.1154, 0.5428, 0.0794], ["Sr", "2a", 0.4023, 0.4968, 0.4404], ["Sr", "2a", 0.4898, 0.4914, 0.871], ["Bi", "2a", 0.2436, 0.003, 0.7525], ["O", "2a", 0.048, 0.4389, 0.3351], ["O", "2a", 0.166, 0.2999, 0.8628], ["O", "2a", 0.2151, 0.8383, 0.9449], ["O", "2a", 0.2645, 0.1896, 0.5664], ["O", "2a", 0.3187, 0.8845, 0.3212], ["O", "2a", 0.3231, 0.7135, 0.6492], ["O", "2a", 0.4617, 0.5513, 0.16]], "relaxed_in": "r²SCAN", "starting_structure": "a calculated one from the Alexandria database"}, "values": {"largest_longitudinal_e_C_per_m2": 0.24, "largest_longitudinal_d_pC_per_N": 1.9, "largest_shear_d_pC_per_N": 6.3, "size_of_hydrostatic_d_pC_per_N": 2.3, "largest_longitudinal_g_mV_m_per_N": 14.1, "largest_thickness_coupling_k2_percent": 0.3, "largest_shear_thickness_coupling_k2_percent": null, "largest_clamped_film_e31f_C_per_m2": 0.31, "largest_harvesting_figure_GPa": 0.7, "e_C_per_m2": {"e14": -0.1, "e16": 0.17, "e21": -0.24, "e22": -0.24, "e23": -0.09, "e25": 0.02, "e34": -0.04, "e36": -0.08}, "d_pC_per_N": {"d14": -3.7, "d16": 5.2, "d21": -1.3, "d22": -1.9, "d23": 0.8, "d25": -0.1, "d34": -0.6, "d36": -1.9}, "elastic_constants_GPa": {"C11": 165, "C12": 49.9, "C13": 80.0, "C22": 118, "C23": 57.0, "C33": 144, "C44": 39.5, "C55": 53.3, "C66": 38.9, "C15": -21.3, "C25": -0.2, "C35": -1.1, "C46": 8.5}}, "ground_state": {"method": "r²SCAN", "program": "dft", "energy_above_hull_meV_per_atom": 52, "magnetic_order": "ferromagnetic", "kind_of_order_is_decided_in_this_method": false}, "notes_on_the_results": {"notes": ["The longitudinal e is largest in size along b, at −0.24 C/m². Of that, −0.02 comes from the electrons with the atoms held, and −0.22 from the atoms' shifts, to which the vibration at 83 cm⁻¹ (59% Sr, 24% O and 18% Bi, by kinetic energy) gives −0.25.", "A plate's most nearly longitudinal thickness vibration has a coupling k² of up to 0.3%, with the plate's normal along b. Along it, the static permittivity with the cell held is 16.8, and the stiffness against stretching is 118 GPa. A shear thickness vibration's k² is too unsure to count as a result, since a small error in the forces would change it by more than a quarter.", "In a film that its substrate holds in the plane, the transverse coefficient e₃₁,f, which is the charge on its faces for a stretch in the plane, is up to 0.31 C/m² in size, with the film's normal along (x, y, z) = (−0.73, 0.64, 0.24). With that normal, e₃₁,f is −0.31 C/m² for a stretch along (x, y, z) = (0.61, 0.77, −0.19), against −0.06 for one across that. Of the −0.31, −0.07 comes from the electrons with the atoms held, and −0.24 from the atoms' shifts, which follow the vibration at 68 cm⁻¹ (56% O and 40% Sr, by kinetic energy). The harvesting figure e₃₁,f²/ε is up to 0.7 GPa, with the normal along (x, y, z) = (−0.74, 0.62, 0.26), where the film's relative permittivity is 14.9.", "In size, the largest longitudinal d is 1.9 pC/N, along b. The largest voltage coefficient g of a plate with electrodes on its faces, which is d over the free crystal's permittivity, both along its normal, is 14.1 mV m/N, along (x, y, z) = (−0.77, 0.48, 0.43). The largest shear coefficient of any cut is 6.3 pC/N in size, with the field along (x, y, z) = (−0.93, 0.00, 0.37), and the shear in a plane that contains the field. The hydrostatic coefficient, which is the polarisation that an equal pressure on all sides gives, is 2.3 pC/N in size. For a field along the polar axis, in whichever sense gives the larger result, the least of the three principal strain coefficients is −0.8 pC/N. That is no further from zero than its error of 0.8 pC/N, so its sign isn't settled.", "Those oversensitive figures came out as follows: the shear k² 1.0%.", "For comparison, the crystal was relaxed again and calculated wholly in PBEsol. Its volume there is 1.5% smaller. That gives a largest longitudinal e of 0.37 C/m² and d of 6.6 pC/N. That relaxation, and any run in PBEsol with phonons or Berry phases, count in this record's times, but not in its values.", "The remaining notes are on the crystal's structure and ground state.", "The magnetic order is undecided, since the lowest states are too close to rank with confidence."]}, "run_times": {"this_property": ["r²SCAN finite-difference Γ-point phonons with their ground state (24 atoms, 60 k-points, spin-polarised): 48 min on 16 vCPUs (AMD EPYC).", "r²SCAN single point with Berry-phase polarisation, 82 runs (24 atoms, spin-polarised): from 2.9 min (120 k-points) to 6.4 min (144 k-points) on 16 vCPUs (AMD EPYC), summing to 5.8 h.", "HSE06 single point (24 atoms, 24 k-points, spin-polarised): 2.0 min on 16 vCPUs (AMD EPYC).", "HSE06 DFPT permittivity and Born charges with their ground state (24 atoms, 24 k-points, spin-polarised): 74 min on 32 vCPUs (AMD EPYC).", "PBEsol single point, 2 runs (24 atoms, spin-polarised): 45 s (24 k-points) and 77 s (96 k-points) on 4 vCPUs.", "PBEsol relaxation (24 atoms, 48 k-points, spin-polarised, 9 steps): 1.8 min on 4 vCPUs (AMD EPYC).", "PBEsol single point with band energies (24 atoms, 96 k-points, bands at 120 k-points, spin-polarised): 1.9 min on 4 vCPUs (AMD EPYC 9R45).", "PBEsol single point with band energies (24 atoms, 96 k-points, bands at 27 k-points, spin-polarised): 30 s on 16 vCPUs (AMD EPYC).", "PBEsol DFPT Γ-point phonons, permittivity and Born charges with their ground state (24 atoms, 96 k-points, 128-point k-mesh for the field's response in a reduced basis, spin-polarised): 2.0 h on 16 vCPUs (AMD EPYC).", "PBEsol single point with Berry-phase polarisation, 9 runs (24 atoms, 280 k-points, spin-polarised): 4.2 to 9.1 min each on 16 vCPUs (AMD EPYC), summing to 56 min.", "Together these used 192 vCPU-hours."]}}